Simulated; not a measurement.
{"formula": "CdTe", "space_group": "P6_3mc", "property": "phonon spectrum", "method": {"name": "harmonic phonons by finite displacements in r²SCAN+rVV10", "program": "The DFT code for the forces and phonopy 4.13 for the interpolation, with our own scripts for the force constants and sums", "known_error": "In our tests of r²SCAN on insulators without moments, the highest optical frequency at Γ, without any longitudinal shift, was typically 1.3% from the measured one (91 crystals) and the entropy at 298 K 1.2% (62), with nine in ten within about 6 and 4%, but one soft polar mode was 30% too low."}, "notes": ["The force constants are from frozen waves at 8 distinct wavevectors, on a superlattice that is at least 15 Å across.", "The LO–TO splitting is from Born charges and ε∞ found by perturbation theory with r²SCAN.", "The optical frequencies at Γ are without the shift of the longitudinal modes.", "The sums over the modes are given whether or not the crystal survives to each temperature, and leave out anharmonicity and thermal expansion.", "An instability between the calculated wavevectors could be missed, as could a weak one to a uniform strain.", "The Debye temperature is that of a Debye spectrum with the same mean frequency, and can lie far from the usual one, which rests on the sound waves.", "The dispersion's lines are in the reciprocal axes of the conventional cell, and run from Γ up to the wave that doubles the primitive cell. A point with * is interpolated, which is least sure for the lowest branches, and can make a real mode imaginary. At ζ = 0 the longitudinal modes have their shift for that direction.", "The values leave out spin–orbit coupling.", "The remaining notes are on the crystal's structure and ground state.", "The gap in r²SCAN+rVV10 is typically 20 to 30% too narrow, by our tests.", "With spin–orbit coupling a gap in r²SCAN+rVV10 is usually too narrow, so it needn't be nearer the real one than the gap without."], "structure": {"cell": {"a": 4.605, "c": 7.55}, "sites": [["Cd", "2b", "1/3", "2/3", 0], ["Te", "2b", "1/3", "2/3", 0.3742]], "relaxed_in": "r²SCAN+rVV10", "starting_structure": "a calculated one from the Materials Project"}, "values": {"has_imaginary_modes": false, "highest_frequency_cm-1": 167, "optical_frequencies_at_gamma_cm-1": [26, 26, 107, 140, 142, 142, 142, 142, 147], "highest_longitudinal_frequency_at_gamma_cm-1": 167, "frequencies_at_zone_boundary_cm-1": {"A": [23, 23, 23, 23, 72, 72, 141, 141, 141, 141, 159, 159], "M": [26, 32, 43, 45, 96, 119, 128, 143, 144, 147, 149, 155], "L": [32, 32, 32, 32, 112, 112, 141, 141, 145, 145, 149, 149]}, "dispersion_cm-1": {"(ζ, 0, 0)": {"ζ = 0": [0, 0, 0, 26, 26, 107, 140, 141, 141, 141, 147, 166], "ζ = 1/8*": [13, 14, 29, 33, 39, 105, 140, 141, 141, 143, 149, 164], "ζ = 1/4": [22, 27, 33, 48, 63, 106, 135, 142, 142, 144, 153, 160], "ζ = 3/8*": [26, 34, 37, 47, 85, 117, 127, 144, 144, 146, 152, 156], "ζ = 1/2": [26, 32, 43, 45, 96, 119, 128, 143, 144, 147, 149, 155]}, "(ζ, ζ, 0)": {"ζ = 0": [0, 0, 0, 26, 26, 107, 140, 141, 141, 141, 147, 166], "ζ = 1/6*": [30, 33, 39, 47, 67, 108, 132, 142, 145, 146, 154, 157], "ζ = 1/4": [40, 42, 44, 48, 88, 117, 121, 141, 147, 149, 153, 154], "ζ = 1/3*": [45, 45, 46, 46, 104, 104, 132, 132, 150, 150, 151, 155], "ζ = 1/2": [26, 32, 43, 45, 96, 119, 128, 143, 144, 147, 149, 155]}, "(0, 0, ζ)": {"ζ = 0": [0, 0, 0, 26, 26, 107, 141, 141, 141, 141, 147, 167], "ζ = 1/8*": [7, 7, 20, 26, 26, 104, 141, 141, 141, 141, 148, 166], "ζ = 1/4*": [14, 14, 26, 26, 38, 97, 141, 141, 141, 141, 151, 165], "ζ = 3/8*": [19, 19, 25, 25, 56, 86, 141, 141, 141, 141, 155, 162], "ζ = 1/2": [23, 23, 23, 23, 72, 72, 141, 141, 141, 141, 159, 159]}}, "density_of_states": {"bin_width_cm-1": 10, "percent_of_modes": [0, 1, 5, 17, 11, 0, 1, 1, 2, 3, 4, 4, 2, 5, 28, 14, 1]}, "mean_frequency_cm-1": 101, "mean_frequency_by_element_cm-1": {"Cd": 95, "Te": 107}, "debye_temperature_of_the_mean_frequency_K": 193, "widest_gap_cm-1": 0, "zero_point_energy_meV_per_atom": 18.7, "vibrational_free_energy_meV_per_atom": {"50 K": 16, "100 K": 8, "200 K": -25, "298 K": -69, "600 K": -248, "1000 K": -546}, "vibrational_entropy_J_per_K_mol_atoms": {"50 K": 10.8, "100 K": 22.7, "200 K": 38.1, "298 K": 47.7, "600 K": 64.9, "1000 K": 77.6}, "isochoric_heat_capacity_J_per_K_mol_atoms": {"50 K": 13.3, "100 K": 20.4, "200 K": 23.6, "298 K": 24.3, "600 K": 24.8, "1000 K": 24.9}, "isochoric_specific_heat_at_298_K_J_per_g_K": 0.203, "mean_on_site_force_constant_N_per_m": {"Cd": 76, "Te": 104}, "rms_displacement_along_one_axis_at_298_K_Å": {"Cd": 0.159, "Te": 0.137}, "rms_displacement_along_one_axis_at_0_K_Å": {"Cd": 0.049, "Te": 0.043}, "rms_displacement_by_axis_at_298_K_Å": {"Cd": {"c": 0.157, "perpendicular to c": 0.16}, "Te": {"c": 0.133, "perpendicular to c": 0.138}}}, "measured": ["Measured on CdTe (F-43m): Debye temperature 158 K (from elastic constants, from measured elastic constants).", "Measured on CdTe (cubic, F-43m): Debye temperature 160 K.", "Measured on CdTe (F-43m): Debye temperature 160 K (calorimetric, limit T to 0 K).", "Measured on CdTe (cubic, F-43m): heat capacity 50.4 J/(mol K).", "Measured on CdTe (zincblende, F-43m): heat capacity 50.2 J/(mol K), or 25.1 J/(K·mol of atoms) (298.15 K).", "Measured on CdTe (cubic, F-43m): heat capacity 49.2 J/(mol K) (300 K).", "Measured on CdTe (F-43m): highest zone-centre phonon 141 cm⁻¹ (Raman scattering).", "Measured on CdTe (F-43m): standard entropy 100.4 J/(mol K) (298 K).", "Measured on CdTe (F-43m): standard entropy 95 J/(mol K), or 47.5 J/(K·mol of atoms) (298 K, accepted literature value).", "Measured on CdTe (cubic, F-43m): zone-centre LO phonon 169 cm⁻¹ (298 K, Raman scattering).", "Measured on CdTe (zinc-blende, F-43m): zone-centre LO phonon 173 cm⁻¹ (80 K, Raman scattering).", "Measured on CdTe (sphalerite, F-43m): zone-centre LO phonon 171 cm⁻¹."], "ground_state": {"method": "r²SCAN+rVV10", "program": "dft", "energy_above_hull_meV_per_atom": 0, "magnetic_order": "none"}, "notes_on_the_results": {"notes": ["The zone's boundary is listed only where a wave doubles the cell. The softest mode there has 50% of its kinetic energy on Te and 50% on Cd, and moves the atoms mostly perpendicular to c.", "The spectrum has no gap wider than 6 cm⁻¹."]}, "run_times": {"this_property": ["r²SCAN+rVV10 single point, 5 runs (4 atoms, 192 k-points): 12 to 24 s each on 4 vCPUs (AMD EPYC), summing to 1.7 min.", "r²SCAN+rVV10 single point, 24 runs: from 11 s (8 atoms, 96 k-points) to 25 s (16 atoms, 48 k-points) on 16 vCPUs (AMD EPYC), summing to 7.2 min.", "r²SCAN DFPT permittivity and Born charges with their ground state (4 atoms, 196 k-points, 600-point k-mesh for the density and further k-points of its own for the field's response): 92 s on 4 vCPUs (AMD EPYC).", "phonopy, phonon spectrum and thermal properties from given force constants (4 atoms): 1 s on 4 vCPUs (Intel Xeon).", "phonopy, phonon density of states from given force constants (4 atoms): 1 s on 4 vCPUs (AMD EPYC).", "phonopy, phonon dispersion from given force constants (4 atoms): 1 s on 4 vCPUs (AMD EPYC).", "Together these used 2.1 vCPU-hours."]}}